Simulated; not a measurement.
{"step": "Zn(hfac)* → Zn* + hfac*", "abbreviations": {"hfac": "hexafluoroacetylacetonate, C5HO2F6"}, "face": "Rh(111)", "about": "Part of a network of reactions for the thermal atomic layer deposition of Rh on itself. The slab was cut from the crystal at rev-vdW-DF2's lattice (a = 3.811 Å), and is 6.6 Å thick, with its lowest 50% of atoms held. In rev-vdW-DF2's tests of this slab with Cl, CO and an adatom, a finer k-mesh than the energies' moved an energy of adsorption by up to 0.01 eV (0.6%), a wider cell (where the site was the same) by 0.04 eV (2.1%), and more held layers by 0.06 eV (3.0%), where the percentages are of those energies' mean size. The clean slab has no moment in rev-vdW-DF2, but r²SCAN+rVV10 has a magnetic state that is 3 meV an atom lower, which isn't used.", "method": "Plane-wave PAW DFT in our DFT code. rev-vdW-DF2 made the structures and vibrations, from starts that learned potentials proposed, and r²SCAN+rVV10, optB88-vdW and RPBE are single points on those structures. optB88-vdW is close kin to rev-vdW-DF2, so their agreement shows little, and RPBE has no dispersion, so it binds large fragments too weakly. A star marks what is adsorbed. Each fragment is alone in its cell on a clean face, where a film that grows is crowded and rough. Energies are electronic, with no zero-point energy unless they say so. The slab is Rh100, with its lowest 50 atoms held, in a cell of 1.57 nm² by 25 Å, with a dipole correction. Its k-mesh is 2×2 shifted for structures and 3×3 for energies, which are extrapolated from a Gaussian smearing of 0.2 eV. Each energy had a search for lower electronic states. rev-vdW-DF2's also tested for a magnet, and the other methods have spin only where it found one. Wavenumbers are with the slab held still, so by the reduced mass the stretch of a bond to one of its atoms is too low, by up to about half where that atom is much the lighter. Reactants and products are each at their lowest found, and apart, from runs that aren't among those timed here. Atoms count as bonded within 1.22 times the sum of their covalent radii plus 0.1 Å, and hollows of different stacking aren't told apart.", "search": "The learned potential PET-MAD began 32 scans, and refined the lowest, which it also tried at 24 other places. Another learned potential climbed from 32 copies of the lowest tops. DFT tried 2 of the lowest paths, and a lower one may exist. Moves between sites and conformers are taken to be faster than the step. One calculator jumped between all these structures, which is the likely cause of any warning on its trajectory's energy.", "known_errors": ["Against 15 barriers of small molecules on Ru, Rh, Ir and NiAl, derived from measurements (three are those of functionals that match molecular beams, one of them RPBE), the mean absolute error was 0.41 eV (46% of the mean size) in rev-vdW-DF2, 0.50 (55%) in r²SCAN+rVV10, 0.35 (39%) in optB88-vdW and 0.16 (18%) in RPBE. On average rev-vdW-DF2 put the 7 from the gas 0.56 eV (77%) too low, the 5 splittings on the surface 0.29 eV (31%) too low and the 3 recombinations 0.28 eV (22%) too high. In rev-vdW-DF2, 29 differences between them of over 0.2 eV (0.87 on average) were 58% off, and 86% had the right sign. So rev-vdW-DF2 missed our pass mark (0.2 eV and 25%, with differences under 50% off and 85% right in sign). RPBE met it. Trends between faces are barely tested. No measured case had a halogen, a precursor or a large ligand, or was on Mo or a silicide.", "In all 26 whole reactions that were checked against tabulated enthalpies (of metal halides, carbonyls and RuO₄), all four methods put the way from the gaseous precursor to the film too far uphill, by a mean 1.6 to 1.9 eV a molecule (47% to 57% of the mean size). Their spread doesn't show this error, and how it's shared among the steps is unknown.", "A random 162 steps were searched again on PET-MAD alone, about three times as hard and from another seed. In rev-vdW-DF2 its top was over 0.1 eV lower (about 14% of a typical barrier) in 24, and that much higher in 11. Only 10 of the lower ones were converged saddles that lead to the products, and those were at most 0.5 eV lower.", "As a test of the program alone, VASP made r²SCAN+rVV10 single points on the same structures for 1099 steps of smaller fragments without spin. Its barriers differed from our DFT code's by a mean 0.004 eV (0.6% of their mean size), and by at most 0.03."], "outcome": "The top is a saddle that was converged on DFT's forces, with a negative curvature along its mode. DFT relaxations from its two sides gave the structures before and after it. Those could stop at 0.05 eV/Å, so either may be a shelf and no true minimum.", "top_above_the_reactants_eV": {"rev-vdW-DF2": 0.21, "r²SCAN+rVV10": 0.41, "optB88-vdW": 0.21, "RPBE": 0.2, "range": "0.21 eV, 82% of their mean size (0.20 eV without RPBE)"}, "reaction_energy_eV": {"rev-vdW-DF2": 0.06, "r²SCAN+rVV10": 0.22, "optB88-vdW": 0.08, "RPBE": 0.03, "range": "0.19 eV, of values near zero (0.16 eV without RPBE)", "signs": "too near zero to tell"}, "rates": {"about": "By transition-state theory, at kT/h over the highest in free energy of the top and the two sides, with no tunnelling, diffusion or count of equivalent paths. Where two fragments meet, a constant is per site, and is to be multiplied by both coverages. The adsorbate's atoms vibrate harmonically on a rigid slab, with imaginary modes and those under 50 cm⁻¹ raised to that, which understates the entropy of what is loosely bound.", "°C": [200, 300, 400], "forward": {"rev-vdW-DF2_zero_point_change_to_the_top_eV": -0.02, "rev-vdW-DF2_prefactor_over_the_top_at_300_°C_per_s": "6.6e+12", "log10_rate_constant_per_s": {"rev-vdW-DF2": [10.8, 11.2, 11.4], "r²SCAN+rVV10": [8.6, 9.4, 9.9], "optB88-vdW": [10.8, 11.2, 11.4], "RPBE": [10.8, 11.2, 11.4], "range": [2.2, 1.8, 1.5], "range_without_RPBE": [2.2, 1.8, 1.5]}}, "backward": {"rev-vdW-DF2_zero_point_change_to_the_top_eV": -0.01, "rev-vdW-DF2_prefactor_over_the_top_at_300_°C_per_s": "2.8e+12", "log10_rate_constant_per_s": {"rev-vdW-DF2": [11.0, 11.2, 11.4], "r²SCAN+rVV10": [10.6, 10.9, 11.2], "optB88-vdW": [11.2, 11.4, 11.6], "RPBE": [10.7, 11.0, 11.3], "range": [0.6, 0.5, 0.4], "range_without_RPBE": [0.6, 0.5, 0.4]}}}, "in_rev-vdW-DF2": {"apart": {"Zn(hfac)*": "Zn to 3 Rh; O to 1 Rh (×2); C to 1 Rh (×3)", "Zn*": "Zn to 3 Rh", "hfac*": "O to 1 Rh; C to 1 Rh (×3); O to 2 Rh"}, "along_the_path": {"before": {"eV_against_the_top_on_the_structures_mesh": -0.22, "parting_Zn1–O2_Å": 2.12, "bonded": "Zn to 3 Rh; O to 1 Rh (×2); C to 1 Rh (×3)"}, "top": {"eV_against_the_top_on_the_structures_mesh": 0.0, "parting_Zn1–O2_Å": 2.72, "bonded": "Zn to 3 Rh; O to 1 Rh (×2); C to 1 Rh (×3)"}, "after": {"eV_against_the_top_on_the_structures_mesh": -0.12, "parting_Zn1–O2_Å": 3.62, "bonded": "Zn to 3 Rh; O to 2 Rh; C to 1 Rh (×3); O to 1 Rh"}}, "at_the_top": {"bonds_to_the_slab_Å": {"Zn1–Rh(s)": [2.5, 2.51, 2.99], "O2–Rh(s)": [2.13], "C3–Rh(s)": [2.11], "C4–Rh(s)": [2.19], "C6–Rh(s)": [2.17], "O7–Rh(s)": [2.1]}, "own_bonds_Å": {"O2–C3": 1.37, "C3–C4": 1.48, "C4–C6": 1.45, "C6–O7": 1.33, "C6–C8": 1.54, "C8–F9": 1.36, "C8–F10": 1.36, "C8–F11": 1.35, "C3–C12": 1.54, "C12–F13": 1.35, "C12–F14": 1.36, "C12–F15": 1.35}, "bader_charge_e": -0.72, "bader_charges_e": {"Zn1": 0.44, "O2": -0.98, "C3": 0.52, "C4": -0.09, "C6": 0.63, "O7": -1.01, "C8": 1.73, "F9": -0.64, "F10": -0.64, "F11": -0.61, "C12": 1.74, "F13": -0.64, "F14": -0.61, "F15": -0.64}, "work_function_eV": {"clean": 5.42, "with_it": 5.44}, "d_band_centre_of_the_bonded_atoms_when_clean_eV": -1.77, "largest_move_of_a_slab_atom_Å": 0.17, "wavenumbers_cm-1": "40i 47 54 58 61 63 82 93 99 150 162 188 206 222 227 294 299 357 359 405 436 452 487 508 542 557 611 638 681 721 765 789 890 963 1005 1056 1067 1083 1098 1155 1187 1198 1272 1385 3058", "structure_Å": "Zn1 0.00 0.00 2.06; O2 -1.07 -2.49 1.82; C3 -0.95 -3.84 2.01; C4 0.39 -4.46 2.13; H5 0.35 -5.45 2.59; C6 1.70 -3.84 2.18; O7 1.97 -2.54 2.05; C8 2.72 -4.57 3.07; F9 4.00 -4.30 2.71; F10 2.57 -5.92 3.06; F11 2.58 -4.16 4.35; C12 -1.93 -4.32 3.10; F13 -1.96 -5.67 3.21; F14 -1.54 -3.83 4.31; F15 -3.19 -3.89 2.89; Rh(s) -0.03 -2.14 -0.02; Rh(s) -1.41 0.18 0.00; Rh(s) 1.39 0.17 0.00; Rh(s) -1.37 -4.56 0.07; Rh(s) 1.35 -4.58 0.17; Rh(s) 2.67 -2.20 0.10"}}, "notes": ["Whatever has over nine atoms other than H is in a wider cell than the rest. Each energy is taken against its own cell's clean slab."], "run_times": ["a search for a fragment's poses with the learned potential PET-MAD (115 atoms): 932 s on 16 vCPUs (AMD EPYC).", "a search for a step's saddles with the learned potential PET-MAD (115 atoms): 1,432 s on 16 vCPUs (AMD EPYC).", "rev-vdW-DF2 search for a saddle and its ends in our DFT code, with the learned potential PET-MAD choosing the steps, 2 runs (115 atoms): 981 to 1,246 s each on 16 vCPUs (AMD EPYC).", "rev-vdW-DF2 relaxation of a slab in our DFT code (100 atoms): 59 s on 16 vCPUs (AMD EPYC).", "rev-vdW-DF2 single point on a slab in our DFT code, with a search for lower electronic states, 3 runs (100 to 115 atoms): 37 to 943 s each on 16 vCPUs (AMD EPYC).", "r²SCAN+rVV10 single point on a slab in our DFT code, with a search for lower electronic states, 2 runs (100 to 115 atoms): 352 to 462 s each on 16 vCPUs (AMD EPYC).", "optB88-vdW single point on a slab in our DFT code, with a search for lower electronic states, 2 runs (100 to 115 atoms): 75 to 138 s each on 16 vCPUs (AMD EPYC).", "RPBE single point on a slab in our DFT code, with a search for lower electronic states, 2 runs (100 to 115 atoms): 57 to 274 s each on 16 vCPUs (AMD EPYC, Intel Xeon).", "searches for saddles and their ends with a learned potential, and not DFT (115 atoms): 21 s on one shared H100.", "rev-vdW-DF2 force constants of an adsorbate by finite differences in our DFT code, 3 runs (115 atoms): 1,213 to 1,485 s each on 16 vCPUs (AMD EPYC)."]}